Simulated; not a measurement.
{"formula": "Y6CuAl5", "space_group": "Cmmm", "property": "Bader charges", "method": {"name": "r²SCAN, with Bader's analysis of the density", "program": "our DFT code", "known_error": "In our tests on over 100 crystals, our DFT code's and VASP's mean charges of an element differed by 0.01 e in the median, and by about 0.3 e at most, in perchlorates, where our DFT code's match a calculation with all the electrons."}, "notes": ["Sites are numbered by element in the order of the structure's list, and are given only where an element's atoms differ by 0.05 e or more.", "A Bader charge is not an oxidation state: in a salt it's usually smaller, and in an alloy it also counts how the atoms share the space.", "Our own script averages the atoms' charges, and gives any maximum of the density on a bond between two like atoms of a non-metal or metalloid to those atoms.", "Electrons between the atoms, as in an electride, count as an atom's unless the density has a maximum there."], "values": {"mean_charges_e": {"Y": 1.39, "Cu": -1.23, "Al": -1.42}, "charges_of_unlike_sites_e": {"Al1": -1.49, "Al2": -1.46, "Al3": -1.35}, "mean_basin_volumes_Å3": {"Y": 17.6, "Cu": 24.2, "Al": 29.6}}, "structure": {"cell": {"a": 5.072, "b": 15.216, "c": 7.189}, "sites": [["Y", "4k", 0, 0, 0.2437], ["Y", "8n", 0, 0.3367, 0.2466], ["Cu", "2b", 0.5, 0, 0], ["Al", "2c", 0.5, 0, 0.5], ["Al", "4i", 0, 0.1669, 0], ["Al", "4j", 0, 0.1685, 0.5]], "relaxed_in": "r²SCAN", "starting_structure": "a calculated one from the Alexandria database"}, "ground_state": {"method": "r²SCAN", "program": "our DFT code", "energy_above_hull_meV_per_atom": 48, "magnetic_order": "none"}, "run_times": {"this_property": ["Our DFT code, r²SCAN single point with Bader charges (12 atoms, 320 k-points): 16 s on 16 vCPUs (AMD EPYC)."]}}